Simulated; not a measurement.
{"formula": "Ni4CuGa", "space_group": "C2/m", "property": "altermagnetism and spin splitting", "method": {"name": "r²SCAN", "program": "dft", "known_error": "Its classing of a given order agreed with a second analysis for all 137 antiferromagnets in our tests, so it is as sure as the calculated order and structure."}, "caution": "The crystal's structure or ground state is in some doubt; see the notes after the results.", "structure": {"cell": {"a": 8.28, "b": 2.559, "c": 6.867, "beta": 114.45}, "sites": [["Ni", "4i", 0.3318, 0, 0.166], ["Ni", "4i", 0.3354, 0, 0.6679], ["Cu", "2a", 0, 0, 0], ["Ga", "2c", 0, 0, 0.5]], "relaxed_in": "r²SCAN", "starting_structure": "a calculated one from the Alexandria database"}, "values": {"is_altermagnet": false, "largest_spin_moment_within_a_sphere_μB": 0.27}, "ground_state": {"method": "r²SCAN", "program": "dft", "energy_above_hull_meV_per_atom": 95, "magnetic_order": "antiferromagnetic", "kind_of_order_is_decided_in_this_method": false}, "notes_on_the_results": {"notes": ["In the calculated order, spins are opposed in all of the Ni1–Ni1 pairs at 2.47 Å and in none of the Ni1–Ni2 pairs at 2.48 Å. An element's sites are numbered as they come in the structure. The real crystal's pattern can be another.", "It isn't an altermagnet, since a translation takes one spin's atoms to the other's, which makes the two spins' bands the same at every k-point. None of the orders that were searched is one.", "The remaining notes are on the crystal's structure and ground state.", "The magnetic order is undecided, since the lowest states are too close to rank with confidence. DFT often gives a metal weak moments that the real one lacks, so this one's may not be real."]}}